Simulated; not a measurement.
{"formula": "TiRhAuZn", "space_group": "P4mm", "property": "plasma frequency and Fermi velocity", "method": {"name": "r²SCAN", "program": "The DFT code and BoltzTraP2 26.3.1", "known_error": "In our tests on 28 metals, its plasma frequencies missed the measured ones by 13% in the median and were mostly too high, most of all in the magnets Fe and FeSn, at 1.7 and 2.6 times the measured."}, "notes": ["BoltzTraP2 interpolated the bands from 312 irreducible k-points. The sums over the Fermi surface are at 300 K, without spin–orbit coupling. The plasma frequency is Drude's, unscreened. All electrons are taken to have one mean free path λ, which isn't calculated. Correlations that make electrons heavier are left out."], "structure": {"cell": {"a": 2.96, "c": 6.924}, "sites": [["Ti", "1a", 0, 0, 0], ["Rh", "1b", 0.5, 0.5, 0.2242], ["Au", "1b", 0.5, 0.5, 0.7155], ["Zn", "1a", 0, 0, 0.4577]], "relaxed_in": "r²SCAN", "starting_structure": "a calculated one from the Alexandria database"}, "values": {"plasma_frequency_eV": 4.36, "rms_fermi_velocity_1e5_m_per_s": 4.34, "resistivity_times_mean_free_path_1e-16_ohm_m2": 12.4, "lowest_plasma_frequency_eV": 4.27, "highest_plasma_frequency_eV": 4.55, "resistivity_times_mean_free_path_along_best_axis_1e-16_ohm_m2": 11.7, "resistivity_times_mean_free_path_along_worst_axis_1e-16_ohm_m2": 14.0}, "ground_state": {"method": "r²SCAN", "program": "dft", "energy_above_hull_meV_per_atom": 85, "magnetic_order": "none"}, "notes_on_the_results": {"notes": ["The plasma frequency is 4.27 eV in the ab plane and 4.55 along c, with a root mean square of 4.36. On their own k-mesh, these sums have 0.59 states per eV and atom at the Fermi level.", "The resistivity times λ is 11.7 × 10⁻¹⁶ Ω m² in the ab plane and 14.0 along c, with a harmonic mean of 12.4."]}, "run_times": {"this_property": ["r²SCAN single point with band energies, 3 runs (4 atoms, 726 k-points): from 7 s (bands at 126 k-points) to 9 s (bands at 320 k-points) on 4 vCPUs (AMD EPYC), summing to 23 s.", "BoltzTraP2, band interpolation and Boltzmann transport, 2 runs (4 atoms, 6 bands): 6 s (126 irreducible k-points) and 7 s (312 irreducible k-points) on 4 vCPUs (AMD EPYC).", "Together these used 2.4 vCPU-minutes."]}}